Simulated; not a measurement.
{"formula": "LaRhPdSn2", "space_group": "P4/nmm", "property": "electric field gradients and quadrupole couplings", "method": {"name": "r²SCAN", "program": "our DFT code", "known_error": "In our tests on 74 crystals, 83 quadrupole couplings of various elements lay typically 10% from the measured ones, and within 25% four times in five, though small ones can be far off."}, "notes": ["The gradients are for atoms at rest. Vzz is the tensor's principal value of largest size. A coupling is the size of eQVzz/h, for the isotope's tabulated quadrupole moment Q (Stone, IAEA, INDC(NDS)-0833, 2021). A site's number counts its element's sites in the structure's order.", "Spin–orbit coupling is left out, which can move the gradients at and beside Sn. In our tests it moved some heavy elements' by next to nothing, and Bi's in Bi₂Se₃ by over half.", "The gradient at Pd is what is left of large parts that cancel. In our repeats of gradients over 0.3 × 10²¹ V/m² that passed our other checks, our DFT code's and VASP's sizes differed by over a quarter at 3 of 36 sites of Pd and 12 of 55 of Pt."], "caution": "Some of these results are doubtful; see the notes after them.", "structure": {"origin_choice": 2, "cell": {"a": 4.497, "c": 10.988}, "sites": [["La", "2c", 0.25, 0.25, 0.2439], ["Rh", "2a", 0.75, 0.25, 0], ["Pd", "2c", 0.25, 0.25, 0.6363], ["Sn", "2b", 0.75, 0.25, 0.5], ["Sn", "2c", 0.25, 0.25, 0.8755]], "relaxed_in": "r²SCAN", "starting_structure": "a calculated one from the Open Quantum Materials Database"}, "values": {"sites": {"La": {"Vzz_1e21_V_per_m2": 2.22, "asymmetry": 0.0, "Vzz_axis": "along c", "isotope": "139La", "quadrupole_coupling_size_MHz": 11.0, "highest_NQR_line_MHz": 2.36}, "Rh": {"Vzz_1e21_V_per_m2": -2.17, "asymmetry": 0.0}, "Pd": {"Vzz_1e21_V_per_m2": -1.48, "asymmetry": 0.0, "isotope": "105Pd", "quadrupole_coupling_size_MHz": 23.6, "highest_NQR_line_MHz": 7.07}, "Sn1": {"Vzz_1e21_V_per_m2": -14.8, "asymmetry": 0.0}, "Sn2": {"Vzz_1e21_V_per_m2": -3.02, "asymmetry": 0.0}}}, "ground_state": {"method": "r²SCAN", "program": "our DFT code", "energy_above_hull_meV_per_atom": 9, "magnetic_order": "none"}, "notes_on_the_results": {"notes": ["At Rh, Pd, Sn1 and Sn2, a coarser mesh of k-points may change the gradient by up to a quarter, or by 0.04 × 10²¹ V/m² where it is small.", "The remaining notes are on the crystal's structure and ground state.", "The crystal lies 9 meV per atom above another structure of this formula, one from OQMD in space group P2_1/m."]}, "run_times": {"this_property": ["Our DFT code, r²SCAN single point with electric field gradients (10 atoms, 1,690 k-points): 36 s on 16 vCPUs (Intel Xeon).", "Our DFT code, r²SCAN single point with electric field gradients (10 atoms, 784 k-points): 65 s on 4 vCPUs (Intel Xeon).", "Together these used 14 vCPU-minutes."]}}